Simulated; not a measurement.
{"formula": "Cs2RbOF", "space_group": "Cmcm", "property": "band gap", "method": {"name": "HSE06, without phonons or spin–orbit coupling, but for the values that name the coupling", "program": "dft", "known_error": "In our tests on 150 semiconductors to which it gave 1 to 4 eV, HSE06 missed the measured gap by 0.3 eV on average, and was up to about 1 eV too narrow in ionic ones."}, "notes": ["Coordinates of k are in the reciprocal axes of the conventional cell."], "structure": {"cell": {"a": 4.068, "b": 13.532, "c": 9.914}, "sites": [["Cs", "8f", 0, 0.3628, 0.0601], ["Rb", "4c", 0, 0.0935, 0.25], ["O", "4a", 0, 0, 0], ["F", "4c", 0, 0.7293, 0.25]], "relaxed_in": "r²SCAN+rVV10", "starting_structure": "a calculated one from the Alexandria database"}, "values": {"band_gap_eV": 2.9, "gap_type": "indirect", "valence_top_at": "zone-boundary point k = (0.5, 0.5, 0)", "conduction_bottom_at": "Γ", "least_direct_gap_eV": 3.08, "least_direct_gap_at": "Γ", "band_gap_with_spin_orbit_eV": 2.9}, "ground_state": {"method": "r²SCAN+rVV10", "program": "dft", "energy_above_hull_meV_per_atom": 47, "band_gap_eV": 1.99, "magnetic_order": "none"}, "notes_on_the_results": {"notes": ["Spin–orbit coupling doesn't change the gap in r²SCAN on this structure, and so is taken not to change HSE06's."]}, "run_times": {"this_property": ["HSE06 single point with band energies (10 atoms, 48 k-points, bands at 1 k-point): 22 s on 16 vCPUs (Intel Xeon).", "r²SCAN single point, 2 runs (10 atoms): 10 s (48 k-points) and 15 s (144 k-points) on 4 vCPUs (Intel Xeon).", "r²SCAN single point with band energies, 2 runs (10 atoms, 48 k-points): 17 s (bands at 25 k-points) and 20 s (bands at 62 k-points) on 4 vCPUs (Intel Xeon).", "r²SCAN+SOC single point with band energies (10 atoms, 48 k-points, with a search for the band edges over many further k-points): 13 s on 16 vCPUs (Intel Xeon).", "Together these used 13 vCPU-minutes.", "Of these, the runs added for a study of the band edges with spin–orbit coupling (methods run: r²SCAN, r²SCAN+SOC) used 7.6 vCPU-minutes.", "A calculation may also rest on runs that weren't added for it."]}}